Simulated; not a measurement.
{"formula": "CaPO3F·2H2O", "space_group": "P-1", "property": "point defect", "of": {"defect": "F vacancy"}, "method": {"name": "r²SCAN+rVV10 supercell at one k-point, searched from several starting structures in PBEsol, corrected for its size, and set against HSE06's band edges", "program": "VASP 6.6.1, with our DFT code for the band edges and the permittivity, and pydefect 0.10.1 for the correction", "known_error": "Seven anion vacancies' levels were 0.6 eV from measured ones on average; formation energies were 0.5 eV off for Schottky and Frenkel pairs, nearly all in halides, and a like calculation of neutral oxygen vacancies was 0.8 eV off."}, "notes": ["Charges from +1 to −1 were calculated, in a supercell of 96 atoms whose images lie 9.8 Å apart. There, at one mean-value k-point, away from Γ, VASP relaxed six defect structures with PBEsol, and then, with r²SCAN+rVV10, the best at each charge that the defect held. A relaxation stops, often at its first step in the second functional, once it is predicted to gain under 4 meV more in the first or 8 meV in the second, and that gain is counted. One that runs out of steps may have up to 50 meV left. The size correction (after Kumagai and Oba) uses a static permittivity of 4.7 to 6.6 by axis.", "Only the nearest neighbours are listed, so longer bonds may be left out.", "The remaining notes are on the crystal's structure and ground state.", "The gap in r²SCAN+rVV10 is typically 20 to 30% too narrow, by our tests."], "caution": "Some of these results are doubtful; see the notes after them.", "structure": {"cell": {"a": 5.702, "b": 5.96, "c": 8.252, "alpha": 109.26, "beta": 92.33, "gamma": 113.85}, "sites": [["Ca", "2i", 0.0251, 0.3282, 0.1493], ["H", "2i", 0.1129, 0.8656, 0.3668], ["H", "2i", 0.1937, 0.7764, 0.5101], ["H", "2i", 0.2255, 0.2943, 0.4785], ["H", "2i", 0.394, 0.2122, 0.3395], ["P", "2i", 0.4445, 0.1494, 0.8469], ["O", "2i", 0.0804, 0.7103, 0.3949], ["O", "2i", 0.2528, 0.1493, 0.967], ["O", "2i", 0.2238, 0.2152, 0.3549], ["O", "2i", 0.2692, 0.6963, 0.0671], ["O", "2i", 0.3601, 0.8678, 0.7162], ["F", "2i", 0.4128, 0.3066, 0.7306]], "relaxed_in": "r²SCAN+rVV10", "starting_structure": "a measured one from the Crystallography Open Database"}, "values": {"stable_charges": null, "transition_levels": null, "formation_energy_with_fermi_level_at_valence_band_top_eV": null, "formation_energy_with_fermi_level_in_mid_gap_eV": null}, "ground_state": {"method": "r²SCAN+rVV10", "program": "our DFT code", "energy_above_hull_meV_per_atom": 27, "magnetic_order": "none"}, "notes_on_the_results": {"notes": ["The band edges are HSE06's, by our DFT code, 7.2 eV apart. Aligned by the mean electrostatic potential, HSE06's valence-band top lies 0.81 eV below r²SCAN+rVV10's, and its conduction-band bottom 0.47 eV above r²SCAN+rVV10's, whose gap is 5.92 eV with the supercell's settings. Unless it is said below, a deep level stays put while those edges move, so its depth changes by that edge's shift.", "The defect's levels aren't settled, since at a charge of 0 a run didn't finish or didn't settle.", "The study goes on without counting those runs of the defect, so none of the numbers below is settled. As the Fermi level rises through the gap, the defect's charge goes from +1 to −1. (+1/−1) lies 4.12 eV above the valence-band top and 3.08 eV below the conduction-band bottom. It takes more than one electron at once (negative U), and there the charge 0 lies 1.02 eV higher. A missing state could only deepen the donor level.", "At a charge of +1, one O atom nearby moves 1.0 Å towards the site, and then has 2 P at 1.59 to 1.73 Å. At a charge of −1, its nearest P (at first 1.60 Å away) moves about 0.35 Å inwards.", "Formation energy, not settled: 2.19 eV with the Fermi level in mid-gap (−1.41 eV at the valence-band top and −0.37 eV at the conduction-band bottom), under the conditions of growth that favour the defect most, with a chemical potential, counted from the element at 0 K, of −3.14 eV for F, in equilibrium with H₂ gas at 1000 K and 1 bar, solid CaF₂ from the Materials Project, solid H₂O from the Materials Project, solid CaH₄P₂O₈ from the Materials Project and solid CaHPO₄·2H₂O from the Materials Project. Under the conditions that favour it least, it costs 0.44 eV more. Where the energy is below zero, the defect would form until it had moved the Fermi level. These energies put the crystal 27 meV per atom above its competing phases of other formulas, which is within the functional's error, so it is taken as level with them, which narrows the chemical potentials' range or fixes them.", "At a charge of 0 at least one starting structure didn't settle, or rearranged the whole cell, and is left out.", "The remaining notes are on the crystal's structure and ground state.", "Its volume ends 5% smaller than in the measured structure from which it began. The calculation leaves out thermal and zero-point expansion."]}, "run_times": {"this_property": ["Our DFT code, r²SCAN single point (24 atoms, 48 k-points): 14 s on 4 vCPUs (AMD EPYC).", "Our DFT code, r²SCAN single point (24 atoms, 168 k-points): 15 s on 16 vCPUs (AMD EPYC).", "Our DFT code, r²SCAN single point with band energies, 2 runs (24 atoms, 48 k-points): 7 s (bands at 30 k-points) and 15 s (bands at 176 k-points) on 16 vCPUs (AMD EPYC).", "Our DFT code, HSE06 single point with band energies (24 atoms, 24 k-points, bands at 2 k-points): 52 s on 16 vCPUs (AMD EPYC).", "Our DFT code, r²SCAN single point with band energies (24 atoms, 90 k-points, bands at 4 k-points): 7 s on 16 vCPUs (AMD EPYC).", "Our DFT code, r²SCAN DFPT Γ-point phonons, permittivity and Born charges with their ground state (24 atoms, 48 k-points, further k-points of its own for the field's response): 41 s on 16 vCPUs (AMD EPYC).", "pydefect, finite-size charge corrections, 8 runs: 2 to 4 s each on 4 vCPUs, summing to 23 s.", "Its runs, timed or not, include those on the perfect crystal, and any on an element, but not those behind its hull of competing phases."]}}